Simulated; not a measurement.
{"material": "amorphous La₀.₆Be₀.₄O₁.₃ on GaSb", "family": "amorphous insulators on silicon, germanium and other cubic channels", "design": {"channel": "GaSb", "host": "La", "guest": "Be", "share": 0.4, "nitrogen": 0}, "what": "one cell of amorphous La₀.₆Be₀.₄O₁.₃", "formula": "Be19La28O61", "method": "Quenched from the melt with the learned potential PET-MAD, which also gave the vibrations, and relaxed with its cell in r²SCAN (our DFT code). The gap with vibrations is from one snapshot, so its difference from the gap at rest is noisy. A gap is at Γ. It passes over one filled level for every 20 anions, and up to as many empty ones that are spread over fewer than ten atoms. The optical permittivity is from r²SCAN in VASP.", "check_against_measurements": {"summary": "This method failed its check, against internal photoemission from one group on 12 channels and photoemission from seven groups on silicon. Between channels, a change in the insulator's conduction edge over the channel's valence edge was 0.68 eV off (root mean square), where 0.5 was allowed and predicting no change gives 0.70. A change of insulator was 0.69 eV off for electrons, against 0.64, and 0.87 for holes, against 0.92. Without silica, both were about twice as far off as predicting no change. Against internal photoemission, the conduction edges of insulators other than silica lay 0.5 eV too low on silicon, on average, and 0.5 eV too high on germanium. Barriers for holes were 0.7 eV too high on average, and Al₂O₃'s and HfO₂'s on silicon 0.9 to 2.3 eV too high. Nine of the alloy channels weren't compared, SiGe among them. The channel's gap, which the barrier for electrons subtracts, is unchecked, as are the density, the permittivity and the bonds.", "properties": {}}, "caveats": ["By our own rule, a cell is partly crystallised if its cations' strongest Bragg peak is over half a perfect crystal's. Glassy ones have 0.15 to 0.4 of it, and some lie between.", "The hybrid's gaps of these glasses can miss those of real films by about 2 eV either way. Silica's is 9.9 eV against a measured 8.9 (Afanas'ev and Stesmans, 2000)."], "quench_ps": 13.8, "partly_crystallised": false, "density_g_cm3": 5.504, "optical_permittivity_zz": 3.851, "gap_ev": {"r2scan": 4.048, "hse06": 5.115, "dielectric_dependent_pbe0": 5.944, "dielectric_dependent_pbe0_with_vibrations": 5.699}, "cations": {"Be": {"anions_around": 3.684, "median_bond_angstrom": 1.618}, "La": {"anions_around": 7.143, "median_bond_angstrom": 2.511}}, "largest_force_left_ev_angstrom": 0.028, "structure_from_learned_potential": {"lattice_angstrom": [[11.466, 0.0, 0.0], [0.0, 11.466, 0.0], [0.0, 0.0, 11.466]], "sites_fractional": [["Be", 0.8594, 0.6302, 0.1304], ["O", 0.3646, 0.1975, 0.2857], ["O", 0.1329, 0.2511, 0.4338], ["Be", 0.9022, 0.0932, 0.9858], ["La", 0.0691, 0.6066, 0.2981], ["O", 0.2619, 0.7514, 0.3237], ["O", 0.6305, 0.4328, 0.3187], ["La", 0.8067, 0.4977, 0.4429], ["O", 0.1476, 0.6573, 0.1225], ["O", 0.9624, 0.3675, 0.5331], ["O", 0.9355, 0.2399, 0.2228], ["O", 0.9708, 0.8068, 0.767], ["O", 0.5811, 0.2017, 0.3427], ["O", 0.4868, 0.0192, 0.775], ["La", 0.3284, 0.4469, 0.4171], ["Be", 0.2811, 0.8546, 0.7251], ["La", 0.1576, 0.8774, 0.1906], ["O", 0.4982, 0.2435, 0.7543], ["Be", 0.3767, 0.6903, 0.2992], ["La", 0.0979, 0.9835, 0.8538], ["O", 0.6399, 0.9992, 0.9875], ["Be", 0.355, 0.191, 0.0125], ["La", 0.1691, 0.2187, 0.2287], ["La", 0.6087, 0.6176, 0.2261], ["La", 0.8936, 0.2883, 0.7418], ["La", 0.6653, 0.0776, 0.2015], ["O", 0.3339, 0.6641, 0.9256], ["La", 0.3007, 0.5677, 0.7267], ["O", 0.6747, 0.269, 0.0902], ["O", 0.3967, 0.8273, 0.6522], ["O", 0.5978, 0.9108, 0.6008], ["O", 0.189, 0.9378, 0.6635], ["Be", 0.4911, 0.9202, 0.6854], ["Be", 0.0321, 0.5015, 0.592], ["O", 0.1784, 0.4375, 0.2575], ["La", 0.5059, 0.3331, 0.1719], ["O", 0.7113, 0.6732, 0.3957], ["O", 0.1678, 0.4534, 0.5589], ["O", 0.7103, 0.3143, 0.5056], ["La", 0.7905, 0.9192, 0.7248], ["Be", 0.0669, 0.9759, 0.3863], ["O", 0.423, 0.5694, 0.5401], ["Be", 0.0924, 0.3554, 0.5031], ["Be", 0.0494, 0.6983, 0.0319], ["La", 0.6179, 0.1166, 0.5498], ["La", 0.5786, 0.7, 0.5592], ["O", 0.2957, 0.8862, 0.86], ["Be", 0.3896, 0.0827, 0.198], ["O", 0.6794, 0.8619, 0.2148], ["O", 0.8465, 0.8245, 0.5629], ["La", 0.1473, 0.2732, 0.9073], ["La", 0.8201, 0.8522, 0.369], ["Be", 0.0518, 0.5013, 0.8593], ["O", 0.8459, 0.207, 0.9312], ["La", 0.3779, 0.9048, 0.4321], ["O", 0.5, 0.4983, 0.0572], ["O", 0.4732, 0.9776, 0.2405], ["O", 0.9817, 0.3957, 0.9227], ["O", 0.491, 0.7624, 0.3301], ["O", 0.0406, 0.1286, 0.0378], ["O", 0.9405, 0.7388, 0.1198], ["O", 0.884, 0.536, 0.2256], ["O", 0.012, 0.6253, 0.9141], ["O", 0.2064, 0.988, 0.3908], ["O", 0.0293, 0.8328, 0.3626], ["O", 0.1923, 0.4659, 0.8696], ["O", 0.7585, 0.0468, 0.4002], ["O", 0.4742, 0.321, 0.4752], ["O", 0.0124, 0.0276, 0.5041], ["O", 0.2908, 0.2991, 0.0621], ["La", 0.8541, 0.3599, 0.0805], ["O", 0.505, 0.7831, 0.0949], ["La", 0.2843, 0.5215, 0.0714], ["La", 0.577, 0.4063, 0.6618], ["La", 0.651, 0.1801, 0.8959], ["O", 0.9957, 0.5028, 0.7238], ["O", 0.7163, 0.5627, 0.6163], ["La", 0.9102, 0.1797, 0.4181], ["La", 0.7839, 0.855, 0.0243], ["O", 0.276, 0.0364, 0.1305], ["O", 0.5002, 0.5634, 0.7615], ["O", 0.1181, 0.8045, 0.9626], ["O", 0.9001, 0.9857, 0.8975], ["O", 0.7535, 0.1312, 0.7042], ["O", 0.4152, 0.0963, 0.4961], ["O", 0.7336, 0.3994, 0.8048], ["Be", 0.6083, 0.3255, 0.4061], ["Be", 0.5355, 0.8516, 0.2162], ["O", 0.8502, 0.0429, 0.1126], ["O", 0.7064, 0.7645, 0.8353], ["La", 0.1995, 0.1118, 0.568], ["O", 0.084, 0.1741, 0.7413], ["Be", 0.4453, 0.1967, 0.3991], ["O", 0.1831, 0.7273, 0.7587], ["Be", 0.2442, 0.764, 0.897], ["Be", 0.9604, 0.1054, 0.1639], ["La", 0.4391, 0.9509, 0.9861], ["Be", 0.0601, 0.7334, 0.8395], ["O", 0.4664, 0.1476, 0.0755], ["O", 0.9946, 0.6013, 0.5012], ["O", 0.326, 0.1459, 0.8873], ["O", 0.7482, 0.6239, 0.053], ["Be", 0.4255, 0.1384, 0.7932], ["La", 0.0466, 0.7967, 0.5763], ["O", 0.0297, 0.044, 0.2674], ["La", 0.8217, 0.5919, 0.7991], ["La", 0.5436, 0.6482, 0.9346], ["O", 0.3979, 0.5644, 0.2608]]}, "structure_after_r2scan": {"lattice_angstrom": [[11.413, -0.499, 0.254], [-0.499, 11.93, -0.043], [0.254, -0.043, 11.187]], "sites_fractional": [["Be", 0.8549, 0.6373, 0.1468], ["O", 0.3651, 0.1809, 0.2805], ["O", 0.1452, 0.261, 0.4395], ["Be", 0.914, 0.0946, 0.9875], ["La", 0.0867, 0.566, 0.3094], ["O", 0.2196, 0.7459, 0.3574], ["O", 0.5695, 0.4355, 0.3278], ["La", 0.7942, 0.5056, 0.4379], ["O", 0.1414, 0.6562, 0.1319], ["O", 0.9634, 0.3764, 0.5195], ["O", 0.8804, 0.2193, 0.2492], ["O", 0.9976, 0.8051, 0.7657], ["O", 0.5762, 0.2096, 0.344], ["O", 0.4933, 0.0246, 0.7499], ["La", 0.3497, 0.4357, 0.4211], ["Be", 0.2941, 0.8473, 0.7163], ["La", 0.1275, 0.8571, 0.1982], ["O", 0.5041, 0.2341, 0.7563], ["Be", 0.3323, 0.6936, 0.3093], ["La", 0.1338, 0.9797, 0.8533], ["O", 0.6675, 0.9849, 0.9309], ["Be", 0.344, 0.1528, 0.0113], ["La", 0.1712, 0.2124, 0.2215], ["La", 0.5739, 0.6217, 0.2466], ["La", 0.9036, 0.3063, 0.7466], ["La", 0.6783, 0.0929, 0.2202], ["O", 0.3427, 0.6719, 0.9293], ["La", 0.3056, 0.5815, 0.7194], ["O", 0.6883, 0.2772, 0.0908], ["O", 0.412, 0.8194, 0.6425], ["O", 0.6225, 0.912, 0.5994], ["O", 0.2168, 0.9326, 0.6465], ["Be", 0.5056, 0.9184, 0.6738], ["Be", 0.0324, 0.506, 0.58], ["O", 0.1307, 0.4075, 0.2022], ["La", 0.5055, 0.3199, 0.1492], ["O", 0.6907, 0.6739, 0.408], ["O", 0.1651, 0.477, 0.5222], ["O", 0.6886, 0.3362, 0.5051], ["La", 0.8071, 0.9451, 0.7433], ["Be", 0.0499, 0.9861, 0.3862], ["O", 0.4341, 0.5627, 0.5396], ["Be", 0.0953, 0.3634, 0.4936], ["Be", 0.0538, 0.6921, 0.0302], ["La", 0.6088, 0.127, 0.5664], ["La", 0.5926, 0.6988, 0.5986], ["O", 0.3187, 0.8833, 0.8528], ["Be", 0.3749, 0.0676, 0.201], ["O", 0.6679, 0.8834, 0.2385], ["O", 0.84, 0.8015, 0.5951], ["La", 0.1596, 0.2726, 0.9023], ["La", 0.7862, 0.8668, 0.4069], ["Be", 0.0599, 0.5002, 0.8537], ["O", 0.8592, 0.1958, 0.9243], ["La", 0.3624, 0.8997, 0.4379], ["O", 0.4828, 0.5029, 0.0757], ["O", 0.4602, 0.9749, 0.223], ["O", 0.9974, 0.393, 0.9213], ["O", 0.4523, 0.7681, 0.3103], ["O", 0.0325, 0.1662, 0.0626], ["O", 0.9439, 0.7413, 0.1075], ["O", 0.8875, 0.5376, 0.228], ["O", 0.0294, 0.6224, 0.9069], ["O", 0.1915, 0.9778, 0.3832], ["O", 0.9901, 0.8534, 0.3566], ["O", 0.2064, 0.4643, 0.8579], ["O", 0.7448, 0.0582, 0.4132], ["O", 0.4527, 0.298, 0.4938], ["O", 0.0055, 0.0202, 0.5191], ["O", 0.3047, 0.2787, 0.0521], ["La", 0.8868, 0.3484, 0.0942], ["O", 0.5333, 0.7959, 0.0814], ["La", 0.2735, 0.5198, 0.0614], ["La", 0.5777, 0.405, 0.6787], ["La", 0.6596, 0.186, 0.8969], ["O", 0.0127, 0.4992, 0.7183], ["O", 0.7229, 0.5588, 0.6231], ["La", 0.9087, 0.1773, 0.4486], ["La", 0.7774, 0.8533, 0.043], ["O", 0.2773, 0.0473, 0.105], ["O", 0.506, 0.5726, 0.7637], ["O", 0.1363, 0.8008, 0.9644], ["O", 0.9364, 0.988, 0.904], ["O", 0.7853, 0.1372, 0.6708], ["O", 0.4146, 0.0805, 0.4882], ["O", 0.7278, 0.3693, 0.8034], ["Be", 0.5831, 0.3281, 0.4132], ["Be", 0.5283, 0.8583, 0.2132], ["O", 0.8498, 0.037, 0.1133], ["O", 0.7222, 0.7557, 0.8396], ["La", 0.2053, 0.1147, 0.5608], ["O", 0.1048, 0.174, 0.7339], ["Be", 0.4423, 0.1846, 0.3974], ["O", 0.2016, 0.7329, 0.7517], ["Be", 0.2628, 0.7669, 0.9003], ["Be", 0.9432, 0.1135, 0.1822], ["La", 0.4637, 0.9462, 0.9778], ["Be", 0.083, 0.7362, 0.8385], ["O", 0.4834, 0.1433, 0.034], ["O", 0.9813, 0.6076, 0.5133], ["O", 0.3115, 0.1241, 0.8729], ["O", 0.7293, 0.6462, 0.1001], ["Be", 0.4247, 0.1278, 0.7887], ["La", 0.0546, 0.8087, 0.5535], ["O", 0.0181, 0.0651, 0.2825], ["La", 0.8628, 0.6417, 0.7494], ["La", 0.5588, 0.6458, 0.9438], ["O", 0.3321, 0.5714, 0.2709]]}, "run_times": ["r²SCAN and HSE06 on the channel's crystal in our DFT code (8 atoms): 64 s on 16 vCPUs (AMD EPYC).", "melt, quench and vibrations of the glass with PET-MAD, 6 runs (108 atoms): 2,262 to 2,686 s each on 4 vCPUs (AMD EPYC).", "r²SCAN relaxation of the glass in our DFT code, 6 runs (108 atoms): 210 to 685 s each on 16 vCPUs (AMD EPYC, Intel Xeon).", "levels of the glass in our DFT code, once with HSE06 and twice with dielectric-dependent PBE0, 6 runs (108 atoms): 259 to 440 s each on 16 vCPUs (AMD EPYC, Intel Xeon).", "melt and quench of the insulator on the channel with PET-MAD, 10 runs (261 atoms): 634 to 1,539 s each on 16 vCPUs (AMD EPYC, Intel Xeon).", "r²SCAN relaxation of the stack in our DFT code, 10 runs (261 atoms): 400 to 1,445 s each on 16 vCPUs (AMD EPYC, Intel Xeon)."]}